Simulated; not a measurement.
{"step": "Al(CH3)I2* → AlI2* + CH3*", "face": "θ-CuAl₂(101)", "about": "Part of a network of reactions for the thermal atomic layer deposition of CuAl2 on itself. The slab was cut from the crystal at rev-vdW-DF2's lattice (a = 6.044, c = 4.870 Å), and is 6.3 Å thick, with its lowest 42% of atoms held and Al and Cu outermost. In rev-vdW-DF2 its surface energy is 20% above that of the lowest face that was tried, (001), at chemical potentials midway between those of the film's equilibria with its two neighbouring solids. In rev-vdW-DF2's tests of this slab with Cl, CO and an adatom, a finer k-mesh than the energies' moved an energy of adsorption by up to 0.03 eV (2.5%), a wider cell (where the site was the same) by 0.01 eV (1.1%), and more held layers by 0.11 eV (10.4%), where the percentages are of those energies' mean size. By rev-vdW-DF2's static energies this ending would take up more Al even at the film's Al-poor limit, so a lone fragment here binds to a face that would probably be partly covered. The film is taken to be this form of the crystal, though it may grow in another, or be amorphous.", "method": "Plane-wave PAW DFT in our DFT code. rev-vdW-DF2 made the structures and vibrations, from starts that learned potentials proposed, and r²SCAN+rVV10, optB88-vdW and RPBE are single points on those structures. optB88-vdW is close kin to rev-vdW-DF2, so their agreement shows little, and RPBE has no dispersion, so it binds large fragments too weakly. A star marks what is adsorbed. Each fragment is alone in its cell on a clean face, where a film that grows is crowded and rough. Energies are electronic, with no zero-point energy unless they say so. The slab is Al48Cu24, with its lowest 30 atoms held, in a cell of 1.41 nm² by 25 Å, with a dipole correction. Its k-mesh is 2×2 shifted for structures and 3×3 shifted for energies, which are extrapolated from a Gaussian smearing of 0.2 eV. Each energy had a search for lower electronic states. rev-vdW-DF2's also tested for a magnet, and the other methods have spin only where it found one. Wavenumbers are with the slab held still, so by the reduced mass the stretch of a bond to one of its atoms is too low, by up to about half where that atom is much the lighter. Reactants and products are each at their lowest found, and apart, from runs that aren't among those timed here. Free molecules and solids were relaxed in rev-vdW-DF2 too, in cells and meshes of their own, and each method has one cutoff for them and the slab. Atoms count as bonded within 1.22 times the sum of their covalent radii plus 0.1 Å, and hollows of different stacking aren't told apart.", "search": "The learned potential PET-MAD began 18 scans and 40 guesses with the bonds half made, and refined the lowest, which it also tried at 24 other places. Another learned potential climbed from 32 copies of the lowest tops. DFT tried 2 of the lowest paths, and a lower one may exist. Moves between sites and conformers are taken to be faster than the step. One calculator jumped between all these structures, which is the likely cause of any warning on its trajectory's energy.", "known_errors": ["Against 15 barriers of small molecules on Ru, Rh, Ir and NiAl, derived from measurements (three are those of functionals that match molecular beams, one of them RPBE), the mean absolute error was 0.41 eV (46% of the mean size) in rev-vdW-DF2, 0.50 (55%) in r²SCAN+rVV10, 0.35 (39%) in optB88-vdW and 0.16 (18%) in RPBE. On average rev-vdW-DF2 put the 7 from the gas 0.56 eV (77%) too low, the 5 splittings on the surface 0.29 eV (31%) too low and the 3 recombinations 0.28 eV (22%) too high. In rev-vdW-DF2, 29 differences between them of over 0.2 eV (0.87 on average) were 58% off, and 86% had the right sign. So rev-vdW-DF2 missed our pass mark (0.2 eV and 25%, with differences under 50% off and 85% right in sign). RPBE met it. Trends between faces are barely tested. No measured case had a halogen, a precursor or a large ligand, or was on Mo or a silicide.", "In all 26 whole reactions that were checked against tabulated enthalpies (of metal halides, carbonyls and RuO₄), all four methods put the way from the gaseous precursor to the film too far uphill, by a mean 1.6 to 1.9 eV a molecule (47% to 57% of the mean size). Their spread doesn't show this error, and how it's shared among the steps is unknown.", "A random 162 steps were searched again on PET-MAD alone, about three times as hard and from another seed. In rev-vdW-DF2 its top was over 0.1 eV lower (about 14% of a typical barrier) in 24, and that much higher in 11. Only 10 of the lower ones were converged saddles that lead to the products, and those were at most 0.5 eV lower.", "As a test of the program alone, VASP made r²SCAN+rVV10 single points on the same structures for 1099 steps of smaller fragments without spin. Its barriers differed from our DFT code's by a mean 0.004 eV (0.6% of their mean size), and by at most 0.03."], "outcome": "The top is a saddle that was converged on DFT's forces, with a negative curvature along its mode. DFT relaxations from its two sides gave the structures before and after it. Those could stop at 0.05 eV/Å, so either may be a shelf and no true minimum.", "top_above_the_free_molecule_eV": {"rev-vdW-DF2": -1.05, "r²SCAN+rVV10": -1.2, "optB88-vdW": -1.08, "RPBE": -0.07, "range": "1.13 eV, 133% of their mean size (0.15 eV without RPBE)", "signs": "agree"}, "rates": {"about": "By transition-state theory, at kT/h over the highest in free energy of the top and the two sides, with no tunnelling, diffusion or count of equivalent paths. Where two fragments meet, a constant is per site, and is to be multiplied by both coverages. The adsorbate's atoms vibrate harmonically on a rigid slab, with imaginary modes and those under 50 cm⁻¹ raised to that, which understates the entropy of what is loosely bound.", "°C": [200, 300, 400], "backward": {"rev-vdW-DF2_zero_point_change_to_the_top_eV": -0.02, "rev-vdW-DF2_prefactor_over_the_top_at_300_°C_per_s": "2.3e+12", "log10_rate_constant_per_s": {"rev-vdW-DF2": [8.2, 8.9, 9.5], "r²SCAN+rVV10": [6.9, 7.8, 8.5], "optB88-vdW": [8.2, 9.0, 9.5], "RPBE": [7.2, 8.1, 8.8], "range": [1.3, 1.2, 1.0], "range_without_RPBE": [1.3, 1.2, 1.0]}}, "from_the_gas": {"about": "Of an ideal gas that is trapped at every collision, and then either leaves or takes this step, on 15 sites a nm².", "collisions_per_site_and_s_at_10_Pa": [4700.0, 4300.0, 3900.0], "log10_chance_per_collision": {"rev-vdW-DF2": [0.0, 0.0, 0.0], "r²SCAN+rVV10": [0.0, 0.0, 0.0], "optB88-vdW": [0.0, 0.0, 0.0], "RPBE": [-4.6, -4.6, -4.5], "range": [4.6, 4.6, 4.5], "range_without_RPBE": [0.0, 0.0, 0.0]}}}, "in_rev-vdW-DF2": {"apart": {"Al(CH3)I2*": "Al to 1 Al and 1 Cu; I to 1 Al (×2)", "AlI2*": "Al to 1 Al and 1 Cu; I to 1 Al", "CH3*": "C to 1 Al"}, "along_the_path": {"before": {"eV_against_the_top_on_the_structures_mesh": -0.75, "parting_Al1–C2_Å": 1.96, "bonded": "Al to 1 Al and 1 Cu; I to 1 Al (×2)"}, "top": {"eV_against_the_top_on_the_structures_mesh": 0.0, "parting_Al1–C2_Å": 2.74, "bonded": "Al to 1 Al and 1 Cu; C to 1 Al; I to 1 Al"}, "after": {"eV_against_the_top_on_the_structures_mesh": -0.07, "parting_Al1–C2_Å": 3.39, "bonded": "Al to 1 Al and 1 Cu; C to 1 Al; I to 1 Al"}}, "at_the_top": {"bonds_to_the_slab_Å": {"Al1–Cu(s)": [2.31], "Al1–Al(s)": [2.9], "C2–Al(s)": [2.04], "I7–Al(s)": [3.19]}, "own_bonds_Å": {"C2–H3": 1.11, "C2–H4": 1.11, "C2–H5": 1.1, "Al1–I6": 2.53, "Al1–I7": 2.61}, "bader_charge_e": -0.37, "bader_charges_e": {"Al1": 1.75, "C2": -0.74, "H3": 0.02, "H4": -0.04, "H5": 0.03, "I6": -0.7, "I7": -0.68}, "work_function_eV": {"clean": 4.6, "with_it": 4.8}, "d_band_centre_of_the_bonded_atoms_when_clean_eV": -3.3, "largest_move_of_a_slab_atom_Å": 0.17, "wavenumbers_cm-1": "87i 12 21 24 43 53 77 101 123 154 294 366 421 570 602 1192 1349 1383 2860 2926 2993", "structure_Å": "Al1 0.00 0.00 1.87; C2 -0.47 2.70 2.00; H3 0.40 3.37 1.90; H4 -0.21 2.04 2.86; H5 -1.34 3.28 2.34; I6 1.73 -0.20 3.71; I7 -2.35 -0.77 2.71; Cu(s) 0.46 -0.04 -0.40; Al(s) -0.87 2.11 0.09; Al(s) -3.84 -1.67 0.04"}}, "notes": ["No barrier was sought between the gas and its adsorbed state."], "run_times": ["a search for a fragment's poses with the learned potential PET-MAD (79 atoms): 631 s on 16 vCPUs (AMD EPYC).", "a search for a step's saddles with the learned potential PET-MAD (79 atoms): 723 s on 16 vCPUs (AMD EPYC).", "rev-vdW-DF2 search for a saddle and its ends in our DFT code, with the learned potential PET-MAD choosing the steps, 2 runs (79 atoms): 112 to 407 s each on 16 vCPUs (AMD EPYC).", "rev-vdW-DF2 relaxation of a slab in our DFT code (72 atoms): 53 s on 16 vCPUs (Intel Xeon).", "rev-vdW-DF2 single point on a slab in our DFT code, with a search for lower electronic states, 3 runs (72 to 79 atoms): 18 to 295 s each on 16 vCPUs (AMD EPYC, Intel Xeon).", "r²SCAN+rVV10 single point on a slab in our DFT code, with a search for lower electronic states, 2 runs (72 to 79 atoms): 317 to 322 s each on 16 vCPUs (Intel Xeon).", "optB88-vdW single point on a slab in our DFT code, with a search for lower electronic states, 2 runs (72 to 79 atoms): 32 to 114 s each on 16 vCPUs (AMD EPYC, Intel Xeon).", "RPBE single point on a slab in our DFT code, with a search for lower electronic states, 2 runs (72 to 79 atoms): 27 to 110 s each on 16 vCPUs (AMD EPYC, Intel Xeon).", "searches for saddles and their ends with a learned potential, and not DFT (79 atoms): 24 s on one shared H100.", "rev-vdW-DF2 force constants of an adsorbate by finite differences in our DFT code, 2 runs (79 atoms): 264 to 369 s each on 16 vCPUs (AMD EPYC, Intel Xeon)."]}